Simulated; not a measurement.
{"formula": "YIrBN", "space_group": "P4/nmm", "property": "Mössbauer parameters", "of": {"nucleus": "193Ir"}, "method": {"name": "r²SCAN", "program": "dft", "known_error": "These runs use's own PAW data, which differ from the ground state's."}, "notes": ["Spin–orbit coupling is left out, which can move the gradients at and beside Ir. In our tests it moved some heavy elements' by next to nothing, and Bi's in Bi₂Se₃ by over half."], "values": {"sites": {"Ir": {"isomer_shift_mm_per_s": 0.8, "quadrupole_splitting_mm_per_s": 6.82, "Vzz_1e21_V_per_m2": 44.2, "asymmetry": 0, "Vzz_axis": "along c"}}}, "structure": {"origin_choice": 2, "cell": {"a": 3.729, "c": 7.439}, "sites": [["Y", "2c", 0.25, 0.25, 0.3377], ["Ir", "2a", 0.75, 0.25, 0], ["B", "2c", 0.25, 0.25, 0.8444], ["N", "2c", 0.25, 0.25, 0.6433]], "relaxed_in": "r²SCAN", "starting_structure": "a calculated one from the Open Quantum Materials Database"}, "ground_state": {"method": "r²SCAN", "program": "dft", "energy_above_hull_meV_per_atom": 0, "magnetic_order": "none"}, "notes_on_the_results": {"notes": ["The parameters are for atoms at rest. Velocities are for the γ ray of 73 keV. The splitting has the sign of eQVzz, for the ground level's tabulated quadrupole moment Q of +751 mb (Stone, IAEA, INDC(NDS)-0833, 2021).", "By Löwdin's projections in the DFT code, Ir's d orbitals hold 7.91 electrons, and dxy + dx²−y² − (dxz + dyz)/2 − dz² is −0.18, with z along the axis of Vzz. These counts move charge from anions to cations, so they compare only between sites with like neighbours, and to about 0.03 electron. A positive imbalance makes Vzz more positive, but uneven p orbitals, which aren't counted, often outweigh it.", "The isomer shift is against Ir metal, from the density at the nucleus by a straight line that is fitted to the measured shifts of 7 sites. So few sites make the known error itself unsure, and five of them are complex ions, which we calculated in salts of our own choice."]}, "run_times": {"this_property": ["r²SCAN single point with electric field gradients (8 atoms, 3,872 k-points): 69 s on 4 vCPUs (Intel Xeon).", "r²SCAN single point with electric field gradients on a coarser k-mesh as a check (8 atoms, 1,728 k-points): 26 s on 4 vCPUs (Intel Xeon).", "r²SCAN single point (8 atoms, 968 k-points): 15 s on 4 vCPUs (AMD EPYC).", "Together these used 7.3 vCPU-minutes."]}}